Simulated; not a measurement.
{"formula": "C5H5N3O4", "space_group": "P2_1/c", "property": "effective masses", "method": {"name": "r²SCAN+rVV10 without spin–orbit coupling or phonons, as the bare bands' conductivity masses, averaged over each edge's carriers at 300 K", "program": "The DFT code and BoltzTraP2 26.3.1"}, "notes": ["A carrier's mass is the harmonic mean over directions.", "The distance to the next band is the least at one k-point, among the states within 0.1 eV of the edge.", "A density-of-states mass gives the effective density of states at 300 K, and can lie under the conductivity mass where a band isn't parabolic.", "Values are capped at 50 mₑ. A heavier mass is only rough, and the interpolation's noise can make it far too light.", "Coordinates of k are in the reciprocal axes of the conventional cell.", "The remaining notes are on the crystal's structure and ground state.", "In a crystal of molecules, the gap in r²SCAN+rVV10 was typically 35 to 45% narrower than by G₀W₀ in our tests."], "caution": "The crystal's structure or ground state is in some doubt; see the notes after the results.", "values": {"electron_mass_mₑ": 18, "electron_masses_by_direction_mₑ": {"along b": 11, "at 3° from a": 16, "at 3° from the normal to the ab plane": "over 50"}, "electron_density_of_states_mass_mₑ": 16, "effective_density_of_conduction_states_at_300_K_per_cm3": 1.6e+21, "conduction_bottom_at": "near k = (0.38, 0, 0.29)", "distance_to_the_next_conduction_band_eV": 0.0, "hole_mass_mₑ": 7.5, "hole_masses_by_direction_mₑ": {"along b": 4.5, "at 27° from a": 9.2, "at 10° from [101]": 14}, "hole_density_of_states_mass_mₑ": 6.0, "effective_density_of_valence_states_at_300_K_per_cm3": 3.7e+20, "valence_top_at": "Γ", "distance_to_the_next_valence_band_eV": 0.0}, "structure": {"cell": {"a": 5.016, "b": 10.805, "c": 11.433, "beta": 97.72}, "sites": [["C", "4e", -0.0095, 0.0548, 0.327], ["C", "4e", 0.2121, 0.5358, 0.3776], ["C", "4e", 0.1804, 0.1697, 0.1701], ["C", "4e", 0.3736, 0.1849, 0.378], ["C", "4e", 0.3769, 0.219, 0.2631], ["H", "4e", 0.1275, 0.0447, 0.9166], ["H", "4e", 0.2704, 0.6044, 0.4456], ["H", "4e", 0.1894, 0.0816, 0.4945], ["H", "4e", 0.3835, 0.5078, 0.3353], ["H", "4e", 0.5174, 0.2195, 0.4491], ["O", "4e", 0.1767, 0.0157, 0.6408], ["O", "4e", 0.1664, 0.1896, 0.0648], ["O", "4e", 0.272, 0.6517, 0.6754], ["O", "4e", 0.3773, 0.6789, 0.8633], ["N", "4e", -0.0106, 0.0908, 0.2118], ["N", "4e", 0.1912, 0.1057, 0.4074], ["N", "4e", 0.4135, 0.6989, 0.7609]], "relaxed_in": "r²SCAN+rVV10", "starting_structure": "a measured one from the Crystallography Open Database"}, "ground_state": {"method": "r²SCAN+rVV10", "program": "dft", "energy_above_hull_meV_per_atom": 341, "magnetic_order": "none"}, "notes_on_the_results": {"notes": ["Electrons, whose edge lies at a point near k = (0.38, 0, 0.29): 11.1 mₑ along b, 15.8 at 3° from a and 66 at 3° from the normal to the ab plane, with a harmonic mean of 17.8. Their density-of-states mass, with all bands and valleys, is 15.7 mₑ. At the edge's own wavevector, the next band lies 0.04 eV higher. Among the states within 0.1 eV of the edge, that vertical distance falls to zero.", "The remaining notes are on the crystal's structure and ground state.", "The crystal's relaxation moved far from the starting structure.", "Its volume ends 9% smaller and its cell's a ends 13% shorter than in the measured structure from which it began. The calculation leaves out thermal and zero-point expansion."], "on_the_method": {"known_error": "We have no test on crystals of molecules or on bands as narrow as its electrons' and holes', whose masses depend strongly on the functional, and whose real carriers often hop as small polarons."}}, "run_times": {"this_property": ["r²SCAN+rVV10 single point with band energies, 6 runs (68 atoms, 20 k-points): from 6 s (bands at 1 k-point) to 1.7 min (bands at 144 k-points) on 16 vCPUs, summing to 5.1 min.", "BoltzTraP2, band interpolation and Boltzmann transport (68 atoms, 14 bands, 333 irreducible k-points): 4 s on 4 vCPUs (AMD EPYC).", "Together these used 81 vCPU-minutes."]}}